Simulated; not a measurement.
{"formula": "RbF", "space_group": "Fm-3m", "property": "the electronic permittivity and Born charges in a chosen functional, on the same structure", "method": {"name": "the electrons' response, starting from the crystal as relaxed in r²SCAN", "program": "our DFT code", "settings": {"functional": "pbesol"}, "run_in": "PBEsol", "as_run": ["Our DFT code calculated the response to a field by perturbation theory in PBEsol, on the structure from r²SCAN."], "by_quantity": ["birefringence: PBEsol, on the structure from r²SCAN, of the electrons alone, at long wavelengths; in size", "electronic permittivity: PBEsol, on the structure from r²SCAN", "refractive index: PBEsol, on the structure from r²SCAN, of the electrons alone, at long wavelengths"], "in_general": "Perturbation theory in the chosen functional, with no U, gives the electrons' response to a uniform field, with local fields and exchange and correlation. The structure and magnetic order stay the ground state's, so a difference between functionals is the electrons' alone. Against about 20 crystals' measurements, the mean permittivity in PBEsol was typically 10% high, in r²SCAN 4% high and in HSE06 2% off, more at narrow gaps. Our DFT code, or in a repeat VASP, gives the permittivity and the Born charges, and our own scripts impose the crystal's symmetry and the charges' sum rule, and take square roots for the indices."}, "notes": ["Our DFT code calculated the response to a field by perturbation theory in PBEsol, on the structure from r²SCAN."], "values": {"electronic_permittivity_in_PBEsol": 2.13, "refractive_index_in_PBEsol": 1.46, "birefringence_in_PBEsol": 0}, "structure": {"cell": {"a": 5.636}, "sites": [["Rb", "4a", 0, 0, 0], ["F", "4b", 0.5, 0.5, 0.5]], "relaxed_in": "r²SCAN", "starting_structure": "a measured one from the Crystallography Open Database"}, "notes_on_the_results": {"notes": ["Electronic permittivity ε∞, with the ions held: 2.13. Well below the gap and above the vibrations, the mean gives a refractive index of 1.460.", "Born charges in e, as means over directions: Rb +1.21, F −1.21."]}, "run_times": {"this_calculation": ["Our DFT code, PBEsol single point (2 atoms, 6×6×6 k-mesh): 1 s on 4 vCPUs (Intel Xeon).", "Our DFT code, PBEsol DFPT permittivity and Born charges with their ground state (2 atoms, 6×6×6 k-mesh): 1 s on 4 vCPUs (Intel Xeon).", "Together these used 8 vCPU-seconds."]}}